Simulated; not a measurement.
{"formula": "Sc3Ru2Al", "space_group": "P4/mmm", "property": "relaxed structure and formation energy", "method": {"name": "r²SCAN", "program": "dft", "known_error": "On alloys and other crystals with few anions or none in our tests, it missed measured formation enthalpies by 0.05 eV per atom and volumes by 1.5% on average. Its competing phases and elements may have used any of our builds. Put on one zero, their energies agreed within 0.13 meV per atom in nine of ten, but about one magnetic run in fifty ended in another state."}, "notes": ["A learned potential took the relaxation's first steps, and DFT finished it. No distortion of lower symmetry was looked for, except any that an order of spins or orbitals brings, so the crystal may be unstable against one.", "The hull is built from a list of measured and predicted phases of these elements, in the same method. Most of those were relaxed by a learned potential and then loosely by DFT, which in a few left the potential's cell as it was.", "In our tests the cohesive energies of 22 transition metals missed by 0.4 eV per atom on average, and a compound carries its elements' errors in proportion.", "The states at the Fermi level are averaged over about 0.1 eV.", "A label such as Sc1 counts that element's sites, in the structure's order.", "The formation energy is relative to hcp Sc (ferromagnetic in r²SCAN, unlike the real metal; the moments lower that metal by about 40 meV per Sc atom), hcp Ru and fcc Al.", "Our list of phases has no other structure of this formula, so none was compared."], "structure": {"cell": {"a": 3.267, "c": 9.781}, "sites": [["Sc", "1a", 0, 0, 0], ["Sc", "2g", 0, 0, 0.3123], ["Ru", "2h", 0.5, 0.5, 0.1659], ["Al", "1d", 0.5, 0.5, 0.5]], "relaxed_in": "r²SCAN", "before_relaxation": {"source": "a calculated one from the Alexandria database", "space_group": "P4/mmm", "cell": {"a": 3.279, "c": 9.793}, "sites": [["Sc", "1a", 0, 0, 0], ["Sc", "2g", 0, 0, 0.3143], ["Ru", "2h", 0.5, 0.5, 0.1669], ["Al", "1d", 0.5, 0.5, 0.5]]}}, "values": {"formation_energy_eV_per_atom": -0.618, "energy_above_hull_meV_per_atom": 3, "cohesive_energy_eV_per_atom": 5.33, "band_gap_eV": 0.0, "states_at_fermi_level_per_eV_per_atom": 0.47, "unenhanced_sommerfeld_coefficient_mJ_per_K2_per_mol_of_atoms": 1.12, "density_g_per_cm3": 5.79, "volume_Å3_per_atom": 17.39, "magnetic_order": "none", "dimensions_of_bonding": 3, "is_polar": false, "nearest_neighbours_Å": {"Sc–Ru": 2.72, "Sc–Al": 2.95}, "neighbours": {"Sc1": "8 Ru at 2.82 Å and 6 Sc (2 at 3.05 and 4 at 3.27 Å)", "Sc2": "4 Ru at 2.72 Å, 4 Al at 2.95 Å and 6 Sc (1 at 3.05, 4 at 3.27 and 1 at 3.67 Å)", "Ru": "8 Sc (4 at 2.72 and 4 at 2.82 Å), 5 Ru (1 at 3.25 and 4 at 3.27 Å) and 1 Al at 3.27 Å", "Al": "8 Sc at 2.95 Å, 4 Al at 3.27 Å and 2 Ru at 3.27 Å"}, "lowest_mixture_of_other_formulas": [{"formula": "Sc3Ru2", "space_group": "I4/mmm", "share_of_atoms": 0.5, "formation_energy_eV_per_atom": -0.564, "structure_is_by_analogy": true}, {"formula": "Sc6Ru5Al7", "space_group": "P6_3/mcm", "share_of_atoms": 0.3, "formation_energy_eV_per_atom": -0.714, "structure_is_by_analogy": true}, {"formula": "Sc2RuAl", "space_group": "P4/mmm", "share_of_atoms": 0.2, "formation_energy_eV_per_atom": -0.622, "structure_is_by_analogy": true}], "energy_above_that_mixture_meV_per_atom": 3}, "notes_on_the_results": {"notes": ["The relaxed crystal is itself among the listed phases, one from OQMD.", "No lower state came from starting with parallel spins."]}, "run_times": {"relaxation_and_ground_state": ["The learned potential PET-MAD, first guess at the structure, which DFT may not use (6 atoms): 8 s on 4 vCPUs (AMD EPYC).", "r²SCAN single point, 5 runs (6 atoms): from 6 s (324 k-points, light settings) to 11 s (324 k-points, spin-polarised, light settings) on 4 vCPUs (AMD EPYC), summing to 46 s.", "r²SCAN relaxation (6 atoms, 384 k-points, 4 steps): 12 s on 4 vCPUs (AMD EPYC).", "r²SCAN single point with band energies (6 atoms, 432 k-points, bands at 205 k-points): 17 s on 4 vCPUs (AMD EPYC).", "Together these used 5.5 vCPU-minutes."]}}